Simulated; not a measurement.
{"formula": "Li2ZrF6", "space_group": "P-31m", "property": "the optical frequencies, with the atoms that move in each", "method": {"name": "lattice dynamics at Γ, starting from the crystal as relaxed in r²SCAN0", "program": "our DFT code", "run_in": "r²SCAN0", "as_run": ["Our DFT code calculated the vibrations at Γ by perturbation theory in r²SCAN0, for the relaxed crystal."], "in_general": "The harmonic frequencies at the zone centre of the primitive cell are calculated in the ground state's own method and magnetic order, for a metal or an insulator. They leave out the longitudinal shift, anharmonicity and the rest of the zone, so they can't show that a crystal is stable. Against 15 or more crystals' measurements, r²SCAN's and HSE06's highest frequency was typically 2 or 3% off, more if soft. Our DFT code gives the force constants, or VASP the forces on displaced atoms, from which our own scripts take them. The scripts impose the crystal's symmetry and the acoustic sum rule, and find the modes."}, "notes": ["Our DFT code calculated the vibrations at Γ by perturbation theory in r²SCAN0, for the relaxed crystal."], "values": {"lowest_optical_vibration_at_Γ_in_cm⁻¹": 169, "highest_vibration_at_Γ_without_the_longitudinal_shift_in_cm⁻¹": 594}, "structure": {"cell": {"a": 4.919, "c": 4.617}, "sites": [["Li", "2c", "1/3", "2/3", 0], ["Zr", "1b", 0, 0, 0.5], ["F", "6k", 0.3304, 0, 0.2428]], "relaxed_in": "r²SCAN0", "starting_structure": "a measured one from the Crystallography Open Database"}, "notes_on_the_results": {"notes": ["Optical vibrations at Γ in cm⁻¹, each with the element that has the largest share of its kinetic energy: 169 (70% F), 173 (×2, 100% F), 178 (×2, 76% F), 216 (91% F), 247 (×2, 92% F), 254 (×2, 100% F), 278 (100% F), 290 (91% Li), 307 (100% F), 326 (×2, 91% Li), 352 (75% Li), 397 (×2, 88% Li), 460 (×2, 72% F), 494 (×2, 89% F), 505 (53% F), 594 (100% F). In a polar crystal these are the transverse frequencies.", "Each element's frequency in cm⁻¹, if one of its atoms moved in every primitive cell, all in step, with the other atoms held, as a root mean square over sites and directions: Li 355, Zr 270 and F 325. The root mean square of all the frequencies at Γ, with the three acoustic ones as zero, is 326 cm⁻¹."]}, "run_times": {"this_calculation": ["Our DFT code, r²SCAN0 DFPT Γ-point phonons with their ground state (9 atoms, 5×5×5 k-mesh): 6.8 min on 16 vCPUs (Intel Xeon)."]}}